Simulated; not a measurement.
{"step": "SiHCl3* → SiHCl2* + Cl*", "face": "tetragonal MoSi₂(110)", "about": "Part of a network of reactions for the thermal atomic layer deposition of MoSi2 on itself. The slab was cut from the crystal at rev-vdW-DF2's lattice (a = 3.215, c = 7.867 Å), and is 6.8 Å thick, with its lowest 50% of atoms held and Mo and Si outermost. In rev-vdW-DF2 its surface energy is 8% above that of the lowest face that was tried, (112), at chemical potentials midway between those of the film's equilibria with its two neighbouring solids. In rev-vdW-DF2's tests of this slab with Cl, CO and an adatom, a finer k-mesh than the energies' moved an energy of adsorption by up to 0.005 eV (0.2%), a wider cell (where the site was the same) by 0.007 eV (0.3%), and more held layers by 0.04 eV (2.1%), where the percentages are of those energies' mean size. The film is taken to be this form of the crystal, though it may grow in another, or be amorphous.", "method": "Plane-wave PAW DFT in our DFT code. rev-vdW-DF2 made the structures and vibrations, from starts that learned potentials proposed, and r²SCAN+rVV10, optB88-vdW and RPBE are single points on those structures. optB88-vdW is close kin to rev-vdW-DF2, so their agreement shows little, and RPBE has no dispersion, so it binds large fragments too weakly. A star marks what is adsorbed. Each fragment is alone in its cell on a clean face, where a film that grows is crowded and rough. Energies are electronic, with no zero-point energy unless they say so. The slab is Mo28Si56, with its lowest 42 atoms held, in a cell of 1.25 nm² by 22.5 Å, with a dipole correction. Its k-mesh is 2×2 shifted for structures and 3×3 for energies, which are extrapolated from a Gaussian smearing of 0.2 eV. Each energy had a search for lower electronic states. rev-vdW-DF2's also tested for a magnet, and the other methods have spin only where it found one. Wavenumbers are with the slab held still, so by the reduced mass the stretch of a bond to one of its atoms is too low, by up to about half where that atom is much the lighter. Reactants and products are each at their lowest found, and apart, from runs that aren't among those timed here. For a metal complex that any cycle doses, a whole silane, H2, O2, O3 and N2O, that is only among the forms in which it lands from the gas. Free molecules and solids were relaxed in rev-vdW-DF2 too, in cells and meshes of their own, and each method has one cutoff for them and the slab. Atoms count as bonded within 1.22 times the sum of their covalent radii plus 0.1 Å, and hollows of different stacking aren't told apart.", "search": "The learned potential PET-MAD began 18 scans and 40 guesses with the bonds half made, and refined the lowest, which it also tried at 24 other places. Another learned potential climbed from 32 copies of the lowest tops. DFT tried 2 of the lowest paths, and a lower one may exist. Moves between sites and conformers are taken to be faster than the step. One calculator jumped between all these structures, which is the likely cause of any warning on its trajectory's energy.", "known_errors": ["Against 15 barriers of small molecules on Ru, Rh, Ir and NiAl, derived from measurements (three are those of functionals that match molecular beams, one of them RPBE), the mean absolute error was 0.41 eV (46% of the mean size) in rev-vdW-DF2, 0.50 (55%) in r²SCAN+rVV10, 0.35 (39%) in optB88-vdW and 0.16 (18%) in RPBE. On average rev-vdW-DF2 put the 7 from the gas 0.56 eV (77%) too low, the 5 splittings on the surface 0.29 eV (31%) too low and the 3 recombinations 0.28 eV (22%) too high. In rev-vdW-DF2, 29 differences between them of over 0.2 eV (0.87 on average) were 58% off, and 86% had the right sign. So rev-vdW-DF2 missed our pass mark (0.2 eV and 25%, with differences under 50% off and 85% right in sign). RPBE met it. Trends between faces are barely tested. No measured case had a halogen, a precursor or a large ligand, or was on Mo or a silicide.", "A random 162 steps were searched again on PET-MAD alone, about three times as hard and from another seed. In rev-vdW-DF2 its top was over 0.1 eV lower (about 14% of a typical barrier) in 24, and that much higher in 11. Only 10 of the lower ones were converged saddles that lead to the products, and those were at most 0.5 eV lower.", "As a test of the program alone, VASP made r²SCAN+rVV10 single points on the same structures for 1099 steps of smaller fragments without spin. Its barriers differed from our DFT code's by a mean 0.004 eV (0.6% of their mean size), and by at most 0.03."], "outcome": "The top is a saddle that was converged on DFT's forces, with a negative curvature along its mode. DFT relaxations from its two sides gave the structures before and after it. Those could stop at 0.05 eV/Å, so either may be a shelf and no true minimum.", "top_above_the_reactants_eV": {"rev-vdW-DF2": 0.19, "r²SCAN+rVV10": 0.21, "optB88-vdW": 0.18, "RPBE": 0.2, "range": "0.03 eV, 15% of their mean size (0.03 eV without RPBE)"}, "top_above_the_free_molecule_eV": {"rev-vdW-DF2": -1.64, "r²SCAN+rVV10": -1.61, "optB88-vdW": -1.6, "RPBE": -0.48, "range": "1.16 eV, 87% of their mean size (0.04 eV without RPBE)", "signs": "agree"}, "reaction_energy_eV": {"rev-vdW-DF2": -0.27, "r²SCAN+rVV10": -0.12, "optB88-vdW": -0.31, "RPBE": -0.05, "range": "0.26 eV, 139% of their mean size (0.19 eV without RPBE)", "signs": "agree"}, "rates": {"about": "By transition-state theory, at kT/h over the highest in free energy of the top and the two sides, with no tunnelling, diffusion or count of equivalent paths. Where two fragments meet, a constant is per site, and is to be multiplied by both coverages. The adsorbate's atoms vibrate harmonically on a rigid slab, with imaginary modes and those under 50 cm⁻¹ raised to that, which understates the entropy of what is loosely bound.", "°C": [200, 300, 400], "forward": {"rev-vdW-DF2_zero_point_change_to_the_top_eV": -0.01, "rev-vdW-DF2_prefactor_over_the_top_at_300_°C_per_s": "5.6e+12", "log10_rate_constant_per_s": {"rev-vdW-DF2": [10.8, 11.1, 11.4], "r²SCAN+rVV10": [10.5, 10.9, 11.2], "optB88-vdW": [10.9, 11.3, 11.5], "RPBE": [10.7, 11.1, 11.3], "range": [0.4, 0.4, 0.3], "range_without_RPBE": [0.4, 0.4, 0.3]}}, "backward": {"rev-vdW-DF2_zero_point_change_to_the_top_eV": -0.01, "rev-vdW-DF2_prefactor_over_the_top_at_300_°C_per_s": "4.5e+12", "log10_rate_constant_per_s": {"rev-vdW-DF2": [8.0, 8.8, 9.3], "r²SCAN+rVV10": [9.3, 9.9, 10.3], "optB88-vdW": [7.6, 8.5, 9.1], "RPBE": [10.2, 10.7, 10.9], "range": [2.6, 2.2, 1.8], "range_without_RPBE": [1.7, 1.4, 1.2]}}, "from_the_gas": {"about": "Of an ideal gas that is trapped at every collision, and then either leaves or takes this step, on 15 sites a nm².", "collisions_per_site_and_s_at_10_Pa": [6900.0, 6300.0, 5800.0], "log10_chance_per_collision": {"rev-vdW-DF2": [0.0, 0.0, 0.0], "r²SCAN+rVV10": [0.0, 0.0, 0.0], "optB88-vdW": [0.0, 0.0, 0.0], "RPBE": [0.0, -0.2, -0.5], "range": [0.0, 0.2, 0.5], "range_without_RPBE": [0.0, 0.0, 0.0]}}}, "in_rev-vdW-DF2": {"apart": {"SiHCl3*": "Cl to 1 Mo; Si to 1 Mo; H to 1 Mo", "Cl*": "Cl to 1 Mo", "SiHCl2*": "Cl to 1 Mo (×2); Si to 1 Mo and 1 Si"}, "along_the_path": {"before": {"eV_against_the_top_on_the_structures_mesh": -0.18, "parting_Cl1–Si2_Å": 2.4, "bonded": "Cl to 1 Mo; Si to 1 Mo; H to 1 Mo"}, "top": {"eV_against_the_top_on_the_structures_mesh": 0.0, "parting_Cl1–Si2_Å": 3.35, "bonded": "Cl to 1 Mo; Si to 1 Mo and 2 Si; H to 1 Mo"}, "after": {"eV_against_the_top_on_the_structures_mesh": -0.04, "parting_Cl1–Si2_Å": 3.41, "bonded": "Cl to 1 Mo; Si to 1 Mo and 2 Si; H to 1 Mo"}}, "at_the_top": {"bonds_to_the_slab_Å": {"Cl1–Mo(s)": [2.42], "Si2–Mo(s)": [2.39], "Si2–Si(s)": [2.88, 2.88], "H3–Mo(s)": [1.85]}, "own_bonds_Å": {"Si2–H3": 1.7, "Si2–Cl4": 2.07, "Si2–Cl5": 2.07}, "bader_charge_e": -0.75, "bader_charges_e": {"Cl1": -0.58, "Si2": 1.74, "H3": -0.47, "Cl4": -0.72, "Cl5": -0.72}, "work_function_eV": {"clean": 4.45, "with_it": 4.95}, "d_band_centre_of_the_bonded_atoms_when_clean_eV": -0.11, "largest_move_of_a_slab_atom_Å": 0.12, "wavenumbers_cm-1": "16i 39 48 70 82 134 135 184 238 263 434 515 523 994 1494", "structure_Å": "Cl1 0.00 0.00 2.42; Si2 0.62 3.28 2.14; H3 0.91 4.90 1.71; Cl4 2.18 2.77 3.38; Cl5 -1.04 3.36 3.37; Mo(s) -0.04 -0.14 0.00; Si(s) 1.73 1.79 -0.07; Si(s) -0.96 2.31 -0.07; Mo(s) 0.81 4.27 -0.03"}}, "run_times": ["a search for a fragment's poses with the learned potential PET-MAD (89 atoms): 741 s on 16 vCPUs (AMD EPYC).", "a search for a step's saddles with the learned potential PET-MAD (89 atoms): 1,567 s on 16 vCPUs (Intel Xeon).", "rev-vdW-DF2 search for a saddle and its ends in our DFT code, with the learned potential PET-MAD choosing the steps, 2 runs (89 atoms): 192 to 539 s each on 16 vCPUs (AMD EPYC, Intel Xeon).", "rev-vdW-DF2 relaxation of a slab in our DFT code (84 atoms): 23 s on 16 vCPUs (AMD EPYC).", "rev-vdW-DF2 single point on a slab in our DFT code, with a search for lower electronic states, 3 runs (84 to 89 atoms): 35 to 324 s each on 16 vCPUs (AMD EPYC, Intel Xeon).", "r²SCAN+rVV10 single point on a slab in our DFT code, with a search for lower electronic states, 2 runs (84 to 89 atoms): 174 to 251 s each on 16 vCPUs (Intel Xeon).", "optB88-vdW single point on a slab in our DFT code, with a search for lower electronic states, 2 runs (84 to 89 atoms): 63 to 105 s each on 16 vCPUs (Intel Xeon).", "RPBE single point on a slab in our DFT code, with a search for lower electronic states, 2 runs (84 to 89 atoms): 27 to 101 s each on 16 vCPUs (Intel Xeon).", "searches for saddles and their ends with a learned potential, and not DFT (89 atoms): 26 s on one shared H100.", "rev-vdW-DF2 force constants of an adsorbate by finite differences in our DFT code (89 atoms): 797 s on 16 vCPUs (Intel Xeon)."]}